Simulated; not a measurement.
{"formula": "BiCrTiO6", "space_group": "P4_2nm", "property": "effective masses", "method": {"name": "r²SCAN+U without spin–orbit coupling or phonons, as the bare bands' conductivity masses, averaged over each edge's carriers at 300 K", "program": "The DFT code and BoltzTraP2 26.3.1"}, "notes": ["A carrier's mass is the harmonic mean over directions.", "The distance to the next band is the least at one k-point, among the states within 0.1 eV of the edge.", "Spin–orbit coupling on its heavy atoms can change the masses markedly.", "The moments are held in their order, which a real crystal may have lost at 300 K. Another order, even of nearly the same energy, can halve or double a heavy mass.", "Values are capped at 50 mₑ. A heavier mass is only rough, and the interpolation's noise can make it far too light.", "These masses can depend strongly on the U, and with the same U two codes differed by a quarter in one of our tests. Real carriers in such a crystal may hop as small polarons, which are left out.", "The remaining notes are on the crystal's structure and ground state.", "In our tests on oxides, the gap in r²SCAN with a U missed measured ones by 0.5 eV on average, and was about as often too wide as too narrow.", "r²SCAN+U can choose the wrong magnetic order, or give one to a crystal that really has none."], "caution": "Some of these results are doubtful; see the notes after them.", "values": {"electron_mass_mₑ": 1.4, "electron_masses_by_direction_mₑ": {"in the ab plane": 1.0, "along c": 4.0}, "electron_density_of_states_mass_mₑ": 1.4, "effective_density_of_conduction_states_at_300_K_per_cm3": 4.3e+19, "conduction_bottom_at": "M", "distance_to_the_next_conduction_band_of_its_spin_eV": 0.23, "hole_mass_mₑ": 4.0, "hole_masses_by_direction_mₑ": {"in the ab plane": 2.7, "along c": "over 50"}, "hole_density_of_states_mass_mₑ": 5.4, "effective_density_of_valence_states_at_300_K_per_cm3": 3.2e+20, "valence_top_at": "M", "distance_to_the_next_valence_band_of_its_spin_eV": 0.4}, "structure": {"cell": {"a": 4.688, "c": 9.299}, "sites": [["Bi", "2a", 0, 0, 0], ["Cr", "2a", 0, 0, 0.3331], ["Ti", "2a", 0, 0, 0.6646], ["O", "4c", 0.1829, 0.1829, 0.5024], ["O", "4c", 0.1995, 0.1995, 0.8241], ["O", "4c", 0.2002, 0.2002, 0.1754]], "relaxed_in": "r²SCAN+U (U = 1 eV on Cr and 1.4 eV on Ti)", "starting_structure": "a calculated one from the Alexandria database"}, "ground_state": {"method": "r²SCAN+U", "program": "dft", "energy_above_hull_meV_per_atom": 96, "magnetic_order": "antiferromagnetic"}, "notes_on_the_results": {"notes": ["Holes, whose edge lies at M: 2.66 mₑ in the ab plane and 1500 along c, with a harmonic mean of 3.99. Their density-of-states mass, with all bands and valleys, is 5.43 mₑ. At the edge's own wavevector, the next band of its spin lies 0.64 eV lower. Among the states within 0.1 eV of the edge, that vertical distance falls to about 0.40 eV.", "The gap of these bands, 0.84 eV, is well under HSE06's, 2.00, but HSE06 can overstate the gaps of such compounds, so either may be the nearer."], "on_the_method": {"known_error": "We have no test on magnets or on bands as narrow as its holes', whose masses depend strongly on the functional and the U, and whose real carriers often hop as small polarons."}}, "run_times": {"this_property": ["r²SCAN+U single point with band energies, 6 runs (18 atoms, 192 k-points, spin-polarised): from 20 s (bands at 1 k-point) to 69 s (bands at 320 k-points) on 16 vCPUs (AMD EPYC), summing to 4.5 min.", "BoltzTraP2, band interpolation and Boltzmann transport (18 atoms, 8 bands, 370 irreducible k-points): 5 s on 4 vCPUs (AMD EPYC).", "Together these used 72 vCPU-minutes."]}}